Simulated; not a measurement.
{"formula": "ScNb2Mn3", "space_group": "P4/mmm", "property": "plasma frequency and Fermi velocity", "method": {"name": "r²SCAN", "program": "The DFT code and BoltzTraP2 26.3.1", "known_error": "In our tests on 28 metals, its plasma frequencies missed the measured ones by 13% in the median and were mostly too high, most of all in the magnets Fe and FeSn, at 1.7 and 2.6 times the measured."}, "notes": ["BoltzTraP2 interpolated the bands from 480 irreducible k-points. The sums over the Fermi surface are at 300 K, without spin–orbit coupling. The plasma frequency is Drude's, unscreened. All electrons are taken to have one mean free path λ, which isn't calculated. Correlations that make electrons heavier are left out.", "These are the figures of the magnetic order that is given, and can change much with that order.", "The remaining notes are on the crystal's structure and ground state.", "r²SCAN can give a metal moments that are too large, or that the real one lacks, and can choose the wrong order.", "r²SCAN's large moments on Mn made several metals' volumes over 5% too large in our tests."], "values": {"plasma_frequency_eV": 3.79, "rms_fermi_velocity_1e5_m_per_s": 3.64, "resistivity_times_mean_free_path_1e-16_ohm_m2": 14.1, "lowest_plasma_frequency_eV": 2.35, "highest_plasma_frequency_eV": 4.33, "resistivity_times_mean_free_path_along_best_axis_1e-16_ohm_m2": 11.1, "resistivity_times_mean_free_path_along_worst_axis_1e-16_ohm_m2": 31.5, "spin_polarisation_of_current_percent": 36}, "structure": {"cell": {"a": 3.276, "c": 9.63}, "sites": [["Sc", "1a", 0, 0, 0], ["Nb", "2g", 0, 0, 0.3359], ["Mn", "1d", 0.5, 0.5, 0.5], ["Mn", "2h", 0.5, 0.5, 0.2047]], "relaxed_in": "r²SCAN", "starting_structure": "a calculated one from the Alexandria database"}, "ground_state": {"method": "r²SCAN", "program": "dft", "energy_above_hull_meV_per_atom": 124, "magnetic_order": "ferrimagnetic"}, "notes_on_the_results": {"notes": ["The plasma frequency is 4.33 eV in the ab plane and 2.35 along c, with a root mean square of 3.79.", "The resistivity times λ is 11.1 × 10⁻¹⁶ Ω m² in the ab plane and 31.5 along c, with a harmonic mean of 14.1.", "The mean plasma frequency is 3.12 eV for the majority spin and 2.15 eV for the minority spin, which add in squares. In these sums the two spins have 0.28 and 0.43 states per eV and atom, with root-mean-square velocities of 4.78 and 2.65 × 10⁵ m/s. With one relaxation time, the current's spin polarisation is 36%, in favour of the majority spin."]}, "run_times": {"this_property": ["r²SCAN single point with band energies (6 atoms, 864 k-points, bands at 84 k-points, spin-polarised): 45 s on 4 vCPUs (Intel Xeon).", "r²SCAN single point with band energies, 4 runs (6 atoms, 864 k-points, spin-polarised): from 19 s (bands at 320 k-points) to 25 s (bands at 192 k-points) on 16 vCPUs (Intel Xeon), summing to 90 s.", "BoltzTraP2, band interpolation and Boltzmann transport, 3 runs (6 atoms, 16 bands): from 7 s (84 irreducible k-points) to 9 s (480 irreducible k-points) on 4 vCPUs (Intel Xeon), summing to 24 s.", "Together these used 29 vCPU-minutes."]}}